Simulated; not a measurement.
{"property": "migration barrier of a dopant or an impurity", "host": "InP", "host_structure": "zinc-blende", "guest": "Zr", "defect": "interstitial Zr", "charge": 4, "unpaired_electrons": 0, "choice_of_charge": "A rough first look in r²SCAN tried the charges +4, +3, +2, +1 and 0. This one was taken as the lowest of those over part of the gap. It needn't be the stable one at a given Fermi level.", "definition": "The highest point of the lowest path that was found on which the guest can travel without end in at least one direction, counted from the defect's lowest form (a form is a relaxed local minimum), at a fixed charge and spin. As for diffusion in equilibrium, the path needn't pass through that form, though a guest that starts there has to get out of it first. The guest may take a host atom's site while that atom stays beside it (within 3.3 Å for the lowest form, unless the path has a lower one, and about 4.7 Å on the way, or 0.3 Å more in the larger cell). It leaves out the energy to form the defect, and any trapping at others.", "method": "Plane-wave PAW DFT in our DFT code, on the host's r²SCAN lattice, with the supercell fixed and all atoms free. Forms were relaxed from many starts and joined by climbing-image elastic bands, in r²SCAN at 420 eV, in 64 sites with 2×2×2 k-points. The search then went on from its low forms and hops in 216 sites with one mean-value k-point. In all it took 60 relaxations and 32 bands in r²SCAN. r²SCAN's barrier is from single points on the deciding structures, at 520 eV with 2×2×2 k-points. HSE06's adds to each of those the change from r²SCAN to HSE06 in the 64-site cell, where both relaxed the forms and the bands. HSE06 had no search of its own. The barrier has no spin polarisation. Single points at 420 eV, with the searches' k-points, then tested the lowest form and the highest saddle against r²SCAN's triplet and, if that lay under 2.5 eV above, against a start with opposite spins. Warnings about magnetism can come from those. A charged cell has a uniform background, and no correction, which would nearly cancel in a barrier. There is no zero-point, thermal, spin–orbit or added dispersion term.", "known_errors": "Against measured barriers of interstitials, r²SCAN missed 13 in covalent semiconductors, mostly silicon, by 0.11 eV on average (at worst 0.75 too low); 5 of H, Li and He in TiO₂, SnO₂ and In₂O₃ by 0.42 eV on average (at worst 1.15 too low); and 10 loosely measured ones, most in nitrides, by 0.43 eV on average (at worst 1.15 too low). HSE06 did about as well. None was of a halogen or in HfO₂, ZrO₂ or Al₂O₃, and a measured barrier can include trapping or be along a harder direction. The search can miss a lower form or path. A second one, with other random starts and twice the effort, moved 3 of 97 barriers by over 0.1 eV. VASP, on the same structures, came within 0.02 eV of 18 r²SCAN barriers of closed-shell defects in hosts with a gap, on average, and 0.11 at worst.", "migration_barrier_eV": {"r2SCAN": 2.38, "HSE06": 2.5}, "r2SCAN_barrier_is_for_travel": "in all three dimensions", "directions": {"about": "These are r²SCAN's as relaxed, and those by extent count from form A. Directions and planes are in the conventional cell, and stand for their equivalents, which together may span more dimensions than one path does. All but the lowest had a lighter search, and so are upper bounds.", "r2SCAN_barriers_by_extent_of_travel_eV": {"in all three dimensions": 2.4}}, "path": {"about": "Structures and energies here are r²SCAN's as relaxed, before the final single points, and energies count from form A. A letter stands for all of a form's copies by symmetry, and a hop may be taken either way. Up to five of the lowest forms are listed, with those on the path. Other atoms than those named may lie well off their sites.", "forms": {"A": {"r2SCAN_energy_eV": 0.0, "is": "Zr between the sites. Nearest to the guest are 4 P at 2.51 Å."}, "B": {"r2SCAN_energy_eV": 1.31, "is": "Zr between the sites. Nearest to the guest are 6 P at 2.74 to 2.89 Å and 4 In at 2.95 to 2.98 Å."}, "C": {"r2SCAN_energy_eV": 1.61, "is": "Zr on a site of In, with a displaced In atom 3.1 Å from it. Nearest to the guest are 4 P at 2.51 to 2.59 Å."}, "D": {"r2SCAN_energy_eV": 2.46, "is": "Zr on a site of In, with a displaced In atom 2.9 Å from it. Nearest to the guest are 4 P at 2.50 to 2.57 Å and 1 In at 2.94 Å."}, "E": {"r2SCAN_energy_eV": 2.57, "is": "Zr 0.4 Å from a site of In, with a displaced In atom 3.0 Å from it. Nearest to the guest are 4 P at 2.49 to 2.56 Å and 1 In at 2.95 Å."}}, "hops": [{"hop": 1, "between": ["A", "B"], "largest_moves": "Zr by 2.5 Å", "r2SCAN_energies_along_it_eV": [0.0, 0.22, 1.48, 2.4, 1.88, 1.36, 1.31], "is_the_highest": true}], "a_sequence_of_hops_that_repeats": [1, 1], "at_the_highest_saddle": "Nearest to the guest are 3 P at 2.47 to 2.48 Å and 3 In at 2.96 to 2.97 Å."}, "r2SCAN_as_relaxed_by_sites_in_the_supercell_eV": {"64": 2.4, "216": 2.4, "64, for the larger cell's form and saddle": 2.4}, "structures": {"about": "The cells are the host's r²SCAN ones. The atoms are those within 4.5 Å of the guest, in Å from it, as r²SCAN relaxed them. The saddle needn't lie beside the lowest form.", "space_group": "F-43m (216)", "conventional_cell_ang": [[5.907, 0.0, 0.0], [0.0, 5.907, 0.0], [0.0, 0.0, 5.907]], "supercell_ang": [[0.0, -17.722, 0.0], [-17.722, 0.0, 0.0], [0.0, 0.0, -17.722]], "lowest_form": ["Zr 0.00 0.00 0.00", "P 1.45 -1.45 -1.45", "P -1.45 -1.45 1.45", "P 1.45 1.45 1.45", "P -1.45 1.45 -1.45", "In 0.00 0.00 -3.21", "In -3.22 0.00 0.00", "In 3.22 0.00 0.00", "In 0.00 -3.22 0.00", "In 0.00 0.00 3.22", "In 0.00 3.22 0.00"], "highest_saddle": ["Zr 0.00 0.00 0.00", "P -0.79 -2.21 0.79", "P 2.21 0.79 0.79", "P -0.79 0.79 -2.21", "In -2.70 -0.85 -0.86", "In 0.86 2.70 -0.86", "In 0.86 -0.86 2.71", "P 2.15 -2.15 -2.15", "In -2.24 2.24 2.24", "P -0.76 0.76 3.74", "P -3.74 0.77 0.76", "P -0.77 3.74 0.76", "In 0.75 -0.75 -3.76", "In 3.76 -0.75 -0.75", "In 0.75 -3.76 -0.74"]}, "warnings_in_any_run_including_those_set_aside": {"cutoff_below_recommended": "The cutoff of 420 eV is below the recommended 500 eV.", "changed_orbitals": "An atom's p, d or f electrons moved to other orbitals or atoms between two SCF runs.", "neb_end_point": "The last end point is at least 0.383 eV higher than another geometry on the same side of the energy maximum, so the barrier from this end point is underestimated.", "lost_moment": "An atom or the cell lost its initial magnetic moment."}, "run_times": ["a first look at one charge, with several r²SCAN relaxations side by side, in our DFT code (65 atoms): 668 s on 16 vCPUs (AMD EPYC).", "a stretch of the search, which is many r²SCAN relaxations and elastic bands, in our DFT code, 2 runs (65 atoms): 3,335 to 6,019 s each on 16 vCPUs (AMD EPYC).", "r²SCAN single point, in our DFT code, 2 runs (65 atoms): 49 to 75 s each on 16 vCPUs (AMD EPYC).", "a stretch of the search, which is many r²SCAN relaxations and elastic bands, in our DFT code (217 atoms): 2,078 s on 32 vCPUs (AMD EPYC).", "r²SCAN single point, at the higher cutoff and on the finer mesh, in our DFT code, 2 runs (217 atoms): 377 to 439 s each on 16 vCPUs (AMD EPYC).", "relaxations in r²SCAN and then in HSE06, in our DFT code (65 atoms): 225 s on 16 vCPUs (AMD EPYC).", "elastic bands in r²SCAN and then in HSE06, with their ends' relaxations, in our DFT code (65 atoms): 1,016 s on 16 vCPUs (AMD EPYC).", "HSE06 single point, in our DFT code (65 atoms): 195 s on 16 vCPUs (AMD EPYC).", "r²SCAN single points that test a closed shell against spin-polarised states, in our DFT code (217 atoms): 634 s on 32 vCPUs (AMD EPYC).", "r²SCAN and HSE06 single points that test a closed shell against spin-polarised states, in our DFT code, 2 runs (65 atoms): 1,151 to 1,288 s each on 16 vCPUs (AMD EPYC)."]}